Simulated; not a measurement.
{"formula": "LaSF", "space_group": "P4/nmm", "property": "quasiparticle band gap", "method": {"name": "G₀W₀ from r²SCAN, without phonons or spin–orbit coupling, but for the values that name the coupling", "program": "dft", "known_error": "In our tests on 44 semiconductors without heavy atoms, none an oxide, G₀W₀ from r²SCAN missed the measured band gap by 0.15 eV on average, and was more often too wide."}, "notes": ["For the gap with spin–orbit coupling, each band edge is moved as the coupling moves it in r²SCAN.", "Excitons absorb light below this gap: by some tens of meV in a covalent semiconductor, by up to several tenths of an eV in an oxide, and by 1 to 4 eV where molecular ions or separate groups, such as NO₂⁻ or VO₄³⁻, hold them.", "The DFT code gives the quasiparticle levels, and our own scripts extrapolate them in plane waves and k-points and interpolate them onto a denser mesh of k-points."], "caution": "The crystal's structure or ground state is in some doubt; see the notes after the results.", "structure": {"origin_choice": 2, "cell": {"a": 4.055, "c": 6.972}, "sites": [["La", "2c", 0.25, 0.25, 0.2299], ["S", "2c", 0.25, 0.25, 0.6517], ["F", "2a", 0.75, 0.25, 0]], "relaxed_in": "r²SCAN", "starting_structure": "a measured one from the Crystallography Open Database"}, "values": {"band_gap_eV": 3.06, "gap_type": "direct", "valence_top_at": "Γ", "conduction_bottom_at": "Γ", "least_direct_gap_eV": 3.06, "numerical_error_eV": 0.06, "quasiparticle_weight_at_valence_top": 0.78, "quasiparticle_weight_at_conduction_bottom": 0.81, "gap_between_the_same_states_in_r²SCAN_eV": 1.95, "gap_between_the_same_states_with_bare_exchange_eV": 8.8, "band_gap_with_spin_orbit_eV": 3.03, "least_direct_gap_with_spin_orbit_eV": 3.03}, "measured": ["Measured: band gap 2.71 eV (powder, diffuse reflectance).", "Measured: band gap 2.8 eV (optical absorption edge).", "Measured: optical gap 2.8 eV (at an unstated temperature).", "Measured: optical gap 3.0 eV (tetragonal, PbFCl type, diffuse reflectance)."], "ground_state": {"method": "r²SCAN", "program": "dft", "energy_above_hull_meV_per_atom": 0, "band_gap_eV": 1.87, "magnetic_order": "none"}, "notes_on_the_results": {"notes": ["In r²SCAN, G₀W₀'s two edge states lie 0.08 eV farther apart than r²SCAN's own band edges.", "On 72 k-points, with the screening and the empty bands cut off at 100 eV, G₀W₀'s gap is an unconverged 2.86 eV. Extrapolating the mesh, from 32 and 72 points, changes that by −0.01 eV. Extrapolating the basis, by runs with harder PAW files and cutoffs of up to 400 eV on a coarser mesh, and by a remainder that is fitted to higher cutoffs in small cells, changes it by +0.20 eV. The numerical error is about ±0.06 eV, mostly from the basis.", "The remaining notes are on the crystal's structure and ground state.", "Learned potentials relaxed some other structures of this formula and put them higher, and DFT didn't calculate them, so one may still be lower."]}, "run_times": {"this_property": ["G₀W₀@r²SCAN quasiparticle energies with their ground state, 6 runs (6 atoms): from 8 s (4 k-points, 284 bands, 100 eV screening cutoff) to 1.8 min (4 k-points, 2,106 bands, 400 eV screening cutoff) on 4 vCPUs (AMD EPYC), summing to 4.1 min.", "r²SCAN single point with band energies (6 atoms, 72 k-points, bands at 15 k-points): 7 s on 4 vCPUs (AMD EPYC).", "r²SCAN+SOC single point with band energies (6 atoms, 72 k-points, with a search for the band edges over many further k-points): 11 s on 16 vCPUs (AMD EPYC).", "Together these used 20 vCPU-minutes."]}}